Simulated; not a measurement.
{"property": "formation energy and charge levels of a defect in a 2D semiconductor or insulator", "host": "monolayer WSe₂ (2H)", "formula": "WSe2", "defect": "Pt on a site of Se", "symbol": "Pt_Se", "series": ["Atoms on a site of Se, in monolayer WSe₂, with what is put in changing", "Monolayers with Pt on the site of an anion, with the host changing"], "method": "Plane-wave PAW DFT in our DFT code, on a free-standing monolayer that repeats only in its plane, with no symmetry and no vibrations. r²SCAN+rVV10 made 60 rough relaxations in a cell of 48 sites at one k-point, from different sites, remade bonds, random moves and net spins, and from the lowest neutral shapes among 120 relaxations in the learned potential PET-MAD and in another. r²SCAN+rVV10 relaxed the lowest few at each charge in the main cell of 108 sites at Γ, and HSE06, which has no dispersion here, relaxed the lowest few of those, and each charge's shape at the next. r²SCAN+rVV10 also tried HSE06's lowest. rev-vdW-DF2 relaxed only r²SCAN+rVV10's lowest, or failing that HSE06's. Each of these three functionals has its own lattice, which is held. Forces were brought under 0.025 eV/Å. The charges from −2 to +2 were tried. The screened hybrid is a single point on HSE06's structure. It is r²SCAN with a share of exact exchange that follows the sheet's calculated screening, from 6% at short range to 100% at long range. Spin–orbit coupling is only in the values that name it, which are single points with any moment along the normal. Each listed charge's lowest state in the main cell was tested by our DFT code's search for lower electronic states. A charged cell is corrected to a lone defect by our own form of the dielectric-slab correction (after Komsa and others, Phys. Rev. X 4, 031044), with r²SCAN+rVV10's static polarisabilities and the far atoms' potentials.", "lab_check_and_known_error": "This kind missed its lab check for levels, sites and ionisation energies, and passed it for the type of doping. The levels were measured by tunnelling in Mo and W dichalcogenides on substrates, while these sheets are free, and are themselves uncertain by 0.1 to 0.35 eV. With spin–orbit shifts added, HSE06's one-electron levels missed 21 measured depths by 0.30 eV on average (14% of the gap, against a mark of 10%), mostly by being shallower, and ordered 87% of clearly different pairs rightly. Its charge transition levels missed 12 by 0.29 eV (15%), the screened hybrid's by 0.27 (14%), and both ordered only 55% rightly. HSE06 had the measured type of doping in 24 of 26 cases, and the site, shape or spin in 10 of 14, some of them measured on thicker crystals, and two hosts' ionisation energies missed by 3% on average. Before doubtful measurements were set aside those were 25 of 29, 10 of 15 and, for three hosts, 6%. No formation energy was checked against a measurement. In r²SCAN+rVV10, and mostly in Mo and W dichalcogenides, a cell about twice as large moved formation energies and levels by 0.02 eV on average (under 1% of the mean energy or gap), though a shallow carrier's can move by 0.2. In that functional VASP repeated 49 formation energies to 0.02 eV on average (0.7% of their mean size), and 99 levels to under 0.01 eV (0.3% of the gap). In 59 cases from across this kind, a search with three times the starts found an HSE06 state that was over 0.1 eV lower (4% of a typical gap) at 10 of 195 charges, by up to 0.85 eV, though at none in a Mo or W dichalcogenide.", "definitions": "A defect counts as named while its guests stay near their sites and no other atom leaves its own by most of a bond. Other defects of the same atoms, such as swaps, weren't searched in full. Charge transition levels are thermodynamic, between the lowest shapes and spins found at each charge, and include the weakly screened energy of charging a sheet in vacuum. Of the band gaps, only the screened hybrid's and G₀W₀'s have that energy too, so a level just beyond another method's edge (a negative depth) can be inside a free sheet's gap. The screened hybrid's depths can be a few tenths of an eV too large, as its gap is mostly wider than G₀W₀'s and lacks spin–orbit coupling. A substrate or a dielectric would narrow the gap, and make donors and acceptors shallower. A carrier spreads over the cell if its mean weight on the outer half of the atoms is over 60% of that on all. A charge that is only such a carrier isn't counted, and a method that doesn't hold a charge has no value for its levels. A defect that is positive at mid-gap acts as a donor, and one that is negative as an acceptor, while a neutral one may still be a deep trap. There two charges are given where a level lies within 0.1 eV, and a neutral defect's spread carrier counts as given up. The screening length is 2π times the in-plane polarisability. One-electron levels are Kohn–Sham eigenvalues above that method's valence band, aligned by the far atoms with no charge correction. They're among the ten bands on either side of the last filled one, less those that spread over the cell. Without spin or spin–orbit coupling each holds two electrons. HSE06's solid reservoirs have r²SCAN+rVV10's cells, which are scaled to its own minimum unless they hold layers, chains or molecules. In a limit that is rich in one of the host's elements, the monolayer sets the other's, and no further compound is considered. A method in which the monolayer is unstable against its elements has no such limits. Heights count from the bent sheet, and nearest atoms are in Å from the defect's middle, with z along the normal. Moments are Hirshfeld's. A small v is a vacancy.", "notes": ["HSE06 suits metals poorly, so its formation energies that rest on metallic Pt are less sure, though the levels don't rest on that. In HSE06, r²SCAN+rVV10 and rev-vdW-DF2 that metal has a cohesion of about 4.9, 6.1 and 5.9 eV an atom.", "At the charge +2, r²SCAN+rVV10 didn't hold a further hole at the defect.", "At the charge +1, HSE06 didn't hold a further hole at the defect.", "In HSE06 the level to the charge -2 lies well inside the conduction band, and isn't listed.", "In HSE06 the charge -1 is stable over less than 0.15 eV, which is within the method's error."], "host_values": {"lattice_constants_Å": {"HSE06": [3.287], "r²SCAN+rVV10": [3.299], "rev-vdW-DF2": [3.304]}, "bonds_in_HSE06_Å": {"W–Se": [2.52]}, "band_gap_eV": {"HSE06": 2.08, "screened hybrid": 2.58, "r²SCAN+rVV10": 1.7, "rev-vdW-DF2": 1.6, "r²SCAN+rVV10 with spin–orbit coupling": 1.41, "G₀W₀ from r²SCAN, on HSE06's structure": 2.35}, "valence_band_from_the_vacuum_eV": {"HSE06": -5.47, "screened hybrid": -5.77, "r²SCAN+rVV10": -5.34, "rev-vdW-DF2": -5.31, "r²SCAN+rVV10 with spin–orbit coupling": -5.09}, "static_screening_length_in_r²SCAN+rVV10_Å": 44.1, "formation_energy_eV_per_formula_unit": {"HSE06": -1.94, "r²SCAN+rVV10": -1.62, "rev-vdW-DF2": -1.48}}, "formation_energy_when_neutral_eV": {"from fcc Pt and solid Se (P3_121)": {"HSE06": 2.63, "r²SCAN+rVV10": 2.92, "rev-vdW-DF2": 2.63}, "on the two limits": "They are lower bounds, since a guest's own compounds with the host's elements may form first, which can raise them by several eV.", "W-rich, with Pt from fcc Pt": {"HSE06": 1.66, "r²SCAN+rVV10": 2.11, "rev-vdW-DF2": 1.89}, "Se-rich, with Pt from fcc Pt": {"HSE06": 2.63, "r²SCAN+rVV10": 2.92, "rev-vdW-DF2": 2.63}}, "charge_with_the_Fermi_level_at_mid_gap": {"HSE06": "0", "screened hybrid": "0", "r²SCAN+rVV10": "0", "rev-vdW-DF2": "0"}, "charges_stable_within_the_gap": {"HSE06": [0, -1], "screened hybrid": [0, -1]}, "charge_transition_levels": [{"transition": "(0/-1)", "from_the_vacuum_eV": {"HSE06": -3.46, "screened hybrid": -3.5, "r²SCAN+rVV10": -3.56, "rev-vdW-DF2": -3.61, "r²SCAN+rVV10 with spin–orbit coupling": -3.57}, "above_the_valence_band_eV": {"HSE06": 2.01, "screened hybrid": 2.26, "r²SCAN+rVV10": 1.79, "rev-vdW-DF2": 1.71, "r²SCAN+rVV10 with spin–orbit coupling": 1.52}, "below_the_conduction_band_eV": {"HSE06": 0.06, "screened hybrid": 0.31, "r²SCAN+rVV10": -0.09, "rev-vdW-DF2": -0.11, "r²SCAN+rVV10 with spin–orbit coupling": -0.11}}], "agreement_of_the_methods": "HSE06, r²SCAN+rVV10 and rev-vdW-DF2 agree on the sign of the formation energy from the elements, and span 0.29 eV, or 10% of the largest. HSE06, screened hybrid, r²SCAN+rVV10 and rev-vdW-DF2 agree on its charge at mid-gap. From the vacuum, the 4 functionals' (0/-1) levels span 0.15 eV, or 7% of HSE06's gap.", "states": [{"charge": 0, "method": "HSE06", "net_spin_μB": 0, "structure": "One Pt lies 0.12 Å outwards from a site of Se, with 3 W at 2.62 Å.", "Bader_charges_e": ["Pt -0.55"], "one_electron_levels_in_the_gap_eV": {"HSE06": ["1.88 (×2): empty, 61% on W, 25% on Se, 14% on Pt"], "r²SCAN+rVV10 with spin–orbit coupling": ["1.21 (×4): empty"]}, "nearest_atoms": ["Pt 0.00 0.00 1.75", "W 0.00 -1.90 -0.05", "W -1.65 0.95 -0.05", "W 1.65 0.95 -0.05", "Se -1.62 2.81 1.64", "Se 1.62 -2.81 1.64", "Se 3.25 0.00 1.64", "Se 1.62 2.81 1.64", "Se -3.25 0.00 1.64", "Se -1.62 -2.81 1.64", "Se 0.00 0.00 -1.69"]}, {"charge": -1, "method": "HSE06", "net_spin_μB": 1, "structure": "One Pt lies 0.06 Å outwards from a site of Se, with 3 W at 2.58 and 2.62 (×2) Å.", "largest_moments_μB": ["W 0.30", "W 0.30", "Pt 0.19", "W -0.10", "W 0.06"], "Bader_charges_e": ["Pt -0.62"], "one_electron_levels_in_the_gap_eV": {"HSE06": ["0.12: up, filled, 68% on W, 25% on Se, 6% on Pt", "1.41: up, filled, 58% on W, 26% on Se, 16% on Pt", "0.21: down, filled, 66% on W, 26% on Se, 8% on Pt"], "r²SCAN+rVV10 with spin–orbit coupling": ["0.00: filled", "1.13: filled", "1.35: empty"]}, "charge_correction_eV": 0.73, "nearest_atoms": ["Pt 0.00 0.00 1.70", "W 1.66 0.96 -0.03", "W 0.09 -1.94 -0.06", "W -1.64 1.04 -0.06", "Se -1.58 -2.80 1.63", "Se -3.21 0.04 1.63", "Se 1.64 2.83 1.64", "Se 3.27 0.00 1.65", "Se -1.60 2.87 1.66", "Se 1.68 -2.82 1.66", "Se 0.01 0.00 -1.67"]}], "run_times": ["r²SCAN+rVV10 single point in our DFT code (48 atoms): 18 s on 4 vCPUs (AMD EPYC).", "r²SCAN+rVV10 rough relaxations of the search, up to eight in turn, in our DFT code, 15 runs (48 atoms): 24 to 915 s each on 4 vCPUs (AMD EPYC, Intel Xeon).", "relaxations with a learned potential, and not DFT (48 atoms): 8 s on one shared H100.", "relaxations with the learned potential PET-MAD, and not DFT (48 atoms): 49 s on 16 vCPUs (Intel Xeon).", "r²SCAN+rVV10 single point in our DFT code, 5 runs (108 atoms): 47 to 514 s each on 16 vCPUs (AMD EPYC, Intel Xeon).", "r²SCAN+rVV10 relaxation in our DFT code, 7 runs (108 atoms): 54 to 664 s each on 16 vCPUs (AMD EPYC, Intel Xeon).", "HSE06 single point in our DFT code (108 atoms): 14 s on one H200.", "HSE06 relaxation in our DFT code, 2 runs (108 atoms): 18 to 23 s each on one H200.", "HSE06 relaxation in our DFT code, 2 runs (108 atoms): 19 to 20 s each on one H100.", "HSE06 search for a lower electronic state in our DFT code, 2 runs (108 atoms): 40 to 66 s each on one H200.", "r²SCAN+rVV10 search for a lower electronic state in our DFT code, 4 runs (108 atoms): 570 to 2,577 s each on 16 vCPUs (AMD EPYC, Intel Xeon).", "screened hybrid single point in our DFT code (108 atoms): 36 s on one H200.", "screened hybrid single point with a search for a lower electronic state in our DFT code, 2 runs (108 atoms): 59 to 82 s each on one H100.", "rev-vdW-DF2 single point in our DFT code (108 atoms): 27 s on 16 vCPUs (AMD EPYC).", "rev-vdW-DF2 relaxation with a search for a lower electronic state in our DFT code, 3 runs (108 atoms): 78 to 275 s each on 16 vCPUs (AMD EPYC).", "r²SCAN+rVV10 spin–orbit single point in our DFT code (108 atoms): 15 s on one H200.", "r²SCAN+rVV10 spin–orbit single point with a search for a lower electronic state in our DFT code, 2 runs (108 atoms): 24 to 61 s each on one H200.", "screened hybrid single point with a search for a lower electronic state in our DFT code (108 atoms): 144 s on one H200.", "HSE06 search for a lower electronic state in our DFT code (108 atoms): 220 s on one H100.", "r²SCAN+rVV10 spin–orbit single point with a search for a lower electronic state in our DFT code (108 atoms): 72 s on one H100."]}